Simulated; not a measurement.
{"formula": "SrAu6InSb2", "space_group": "Cmcm", "property": "Bader charges", "method": {"name": "r²SCAN, with Bader's analysis of the density", "program": "our DFT code", "known_error": "In our tests on over 100 crystals, our DFT code's and VASP's mean charges of an element differed by 0.01 e in the median, and by about 0.3 e at most, in perchlorates, where our DFT code's match a calculation with all the electrons."}, "notes": ["Sites are numbered by element in the order of the structure's list, and are given only where an element's atoms differ by 0.05 e or more.", "A Bader charge is not an oxidation state: in a salt it's usually smaller, and in an alloy it also counts how the atoms share the space.", "Our own script averages the atoms' charges, and gives any maximum of the density on a bond between two like atoms of a non-metal or metalloid to those atoms.", "Electrons between the atoms, as in an electride, count as an atom's unless the density has a maximum there.", "The values leave out spin–orbit coupling."], "structure": {"cell": {"a": 12.035, "b": 16.353, "c": 4.798}, "sites": [["Sr", "4c", 0, 0.2186, 0.25], ["Au", "8g", 0.1161, 0.4113, 0.25], ["Au", "8g", 0.1767, 0.7342, 0.25], ["Au", "8g", 0.2528, 0.0758, 0.25], ["In", "4c", 0, 0.6008, 0.25], ["Sb", "8g", 0.1496, 0.8955, 0.25]], "relaxed_in": "r²SCAN", "starting_structure": "a calculated one from the Alexandria database"}, "values": {"mean_charges_e": {"Sr": 1.49, "Au": -0.47, "In": 0.81, "Sb": 0.26}, "charges_of_unlike_sites_e": {"Au1": -0.47, "Au2": -0.56, "Au3": -0.39}, "mean_basin_volumes_Å3": {"Sr": 19.6, "Au": 23.4, "In": 17.6, "Sb": 29.1}}, "ground_state": {"method": "r²SCAN", "program": "our DFT code", "energy_above_hull_meV_per_atom": 52, "magnetic_order": "none"}, "run_times": {"this_property": ["Our DFT code, r²SCAN single point with Bader charges (20 atoms, 180 k-points): 50 s on 16 vCPUs (Intel Xeon)."]}}